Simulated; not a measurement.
{"formula": "La6CoBi2", "space_group": "Amm2", "property": "Bader charges", "method": {"name": "r²SCAN+rVV10, with Bader's analysis of the density", "program": "our DFT code", "known_error": "In our tests on over 100 crystals, our DFT code's and VASP's mean charges of an element differed by 0.01 e in the median, and by about 0.3 e at most, in perchlorates, where our DFT code's match a calculation with all the electrons."}, "notes": ["Sites are numbered by element in the order of the structure's list, and are given only where an element's atoms differ by 0.05 e or more.", "A Bader charge is not an oxidation state: in a salt it's usually smaller, and in an alloy it also counts how the atoms share the space.", "Our own script averages the atoms' charges, and gives any maximum of the density on a bond between two like atoms of a non-metal or metalloid to those atoms.", "The values leave out spin–orbit coupling.", "The remaining notes are on the crystal's structure and ground state.", "r²SCAN puts the magnetic metals Cr, Fe and Co too low in energy beside many of their compounds, so one that has been made can seem unstable, most of all where that element is among its competing phases.", "r²SCAN+rVV10 can give a metal moments that are too large, or that the real one lacks, and can choose the wrong order."], "caution": "Some of these results are doubtful; see the notes after them.", "values": {"mean_charges_e": null}, "structure": {"cell": {"a": 4.334, "b": 15.338, "c": 8.643}, "sites": [["La", "2a", 0, 0, 0], ["La", "2b", 0.5, 0, 0.3666], ["La", "4d", 0, 0.2085, 0.3858], ["La", "4e", 0.5, 0.1132, 0.7057], ["Co", "2a", 0, 0, 0.6129], ["Bi", "4e", 0.5, 0.166, 0.0933]], "relaxed_in": "r²SCAN+rVV10", "starting_structure": "a calculated one from the Alexandria database"}, "ground_state": {"method": "r²SCAN+rVV10", "program": "our DFT code", "energy_above_hull_meV_per_atom": 58, "magnetic_order": "ferromagnetic"}, "notes_on_the_results": {"notes": ["A run for this analysis departs from the ground state's: a moment differs by 0.74 μB. So one of the two isn't converged, or they are in different states. For that reason its figures, which follow, don't count as the crystal's values.", "Bader charges, in e, as each element's mean: La +0.87, Co −1.80 and Bi −1.72.", "Where an element's atoms differ, their charges by site are: La1 +1.01, La2 +0.75, La3 +1.02 and La4 +0.72.", "The atoms' regions have mean volumes, in Å³, of: La 29.0, Co 28.4 and Bi 42.4.", "The remaining notes are on the crystal's structure and ground state.", "The crystal's relaxation began in space group P-62m with 9 atoms in the primitive cell, and didn't keep that symmetry."]}, "run_times": {"this_property": ["Our DFT code, r²SCAN+rVV10 single point with Bader charges (9 atoms, 432 k-points, spin-polarised): 10 min on 16 vCPUs (AMD EPYC)."]}}